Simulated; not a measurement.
{"formula": "Tl2MoI2Cl4", "space_group": "C2/m", "property": "band gap", "method": {"name": "HSE06, without phonons or spin–orbit coupling", "program": "dft", "known_error": "In our one test on a magnet of a 4d or 5d metal HSE06's gap was about 2 eV wider than the measured one, and in 44 magnetic insulators of 3d metals it missed by 0.7 eV on average."}, "notes": ["Whether the gap is direct is judged in the zone of the magnetic cell, which is twice as large as the crystal's primitive cell and folds its bands.", "Spin–orbit coupling, which is left out, may narrow or close this gap.", "In our tests on 202 insulators with thallium, it took 0.15 eV off the gap in the median, and up to 1.0.", "An atomic sphere holds only a third to three quarters of a 4d or 5d ion's spin.", "The remaining notes are on the crystal's structure and ground state.", "r²SCAN+U+rVV10 can choose the wrong magnetic order, or give one to a crystal that really has none."], "caution": "The crystal's structure or ground state is in some doubt; see the notes after the results.", "values": {"band_gap_eV": 0.95, "gap_type": "indirect", "least_direct_gap_eV": 1.14, "band_gap_with_spin_orbit_eV": null, "sizes_of_the_largest_moments_within_atomic_spheres_μB": {"Mo": 1.37}}, "structure": {"cell": {"a": 13.179, "b": 7.005, "c": 7.107, "beta": 123.37}, "sites": [["Tl", "4i", 0.2461, 0, 0.7957], ["Mo", "2a", 0, 0, 0], ["I", "4i", 0.2525, 0, 0.3082], ["Cl", "8j", 0.0221, 0.2391, 0.7874]], "relaxed_in": "r²SCAN+U+rVV10 (U = 2.7 eV on Mo)", "starting_structure": "a calculated one from the Alexandria database"}, "ground_state": {"method": "r²SCAN+U+rVV10", "program": "dft", "energy_above_hull_meV_per_atom": 72, "band_gap_eV": 0.55, "band_gap_with_spin_orbit_eV": 0.49, "magnetic_order": "antiferromagnetic"}, "notes_on_the_results": {"notes": ["HSE06 with spin–orbit coupling isn't set up here for magnets. The change that the coupling makes in r²SCAN+U+rVV10 would leave a gap of 0.89 eV, but what it does to this partly filled shell there needn't hold in HSE06.", "The remaining notes are on the crystal's structure and ground state.", "The gap in r²SCAN+U+rVV10 may be too narrow, but a U on Mo or W can also open a gap in a crystal that is really a metal."]}, "run_times": {"this_property": ["HSE06 single point with band energies (18 atoms, 18 k-points, bands at 6 k-points, spin-polarised): 97 s on 16 vCPUs (Intel Xeon).", "HSE06 single point with band energies (18 atoms, 18 k-points, bands at 6 k-points, spin-polarised): 35 s on 32 vCPUs (AMD EPYC).", "PBEsol+U single point, 2 runs (18 atoms, 4 k-points, spin-polarised): 11 to 14 s each on 4 vCPUs (Intel Xeon).", "PBEsol+U search for the lowest filling of the orbitals (18 atoms, 4 k-points, spin-polarised, light settings): 5.8 min on 4 vCPUs (Intel Xeon).", "Together these used 69 vCPU-minutes."]}}